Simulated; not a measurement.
{"formula": "Rb3PbNp2O9", "space_group": "P-3m1", "property": "magnetic ground state among collinear orders", "method": {"name": "r²SCAN", "program": "dft", "known_error": "On compounds of Ce, Yb and the actinides in our tests, it told rightly whether a magnet has a net moment or is an antiferromagnet in 29 of 41, and gave moments to 30 of 43 that have no magnetic order."}, "notes": ["The moments are spins alone, and a site's is that within a sphere whose radius is about 0.4 of its atom's shortest bond.", "The values with spin–orbit coupling rest on a further run, with no atom moved and the spins started along c. All the others leave it out. A small change in an actinide's spin doesn't show that the coupling matters little.", "A partly filled 5f shell has several states in r²SCAN, and a calculation can end in one that is up to 0.1 eV per atom above the lowest, with another gap and another ranking of the magnetic orders.", "The moments on neptunium are the spins alone, without the orbital moment, which opposes the spin and is usually as large or larger. The real moments on neptunium, and their order, may be quite different, or they may vanish.", "r²SCAN puts the filled 5f levels of neptunium too high and the empty ones too low, so the real gap may be much wider than r²SCAN's, as it was by 1.5 to 2 eV in our tests of three dioxides."], "caution": "Some of these results are doubtful; see the notes after them.", "values": {"magnetic_order": "antiferromagnetic", "kind_of_order_is_decided_in_this_method": true, "net_moment_μB_per_formula_unit": 0.0, "site_moments_μB": {"Pb": [0.11, -0.11], "Np": [1.18, -1.18]}, "with_spin_orbit": {"sizes_of_spin_moments_μB": {"Np": 1.1}}, "without_it_on_the_same_k_points": {"sizes_of_spin_moments_μB": {"Np": 1.18}}, "list_of_orders": [{"order": "the ground state's order (spins opposed in all of the Np–Np pairs at 4.29 Å and none at 6.15 Å)", "energy_meV_per_magnetic_atom": -15.8}, {"order": "parallel spins", "energy_meV_per_magnetic_atom": 0}, {"order": "spins opposed in 2/3 of the Np–Np pairs at 4.29 Å and 2/3 at 6.15 Å", "energy_meV_per_magnetic_atom": 41}, {"order": "spins opposed in all of the Np–Np pairs at 4.29 Å and all at 6.15 Å", "energy_meV_per_magnetic_atom": 64}]}, "structure": {"cell": {"a": 6.101, "c": 7.499}, "sites": [["Rb", "1a", 0, 0, 0], ["Rb", "2d", "1/3", "2/3", 0.3401], ["Pb", "1b", 0, 0, 0.5], ["Np", "2d", "1/3", "2/3", 0.8365], ["O", "3e", 0.5, 0, 0], ["O", "6i", 0.1772, 0.8228, 0.6823]], "relaxed_in": "r²SCAN", "starting_structure": "a calculated one from the Alexandria database"}, "ground_state": {"method": "r²SCAN", "program": "dft", "energy_above_hull_meV_per_atom": 41}, "notes_on_the_results": {"notes": ["By their coarse meshes of k-points, the list's energies can be several meV off.", "Spins are opposed in all of the Np–Np pairs at 4.29 Å and in none at 6.10 Å. The spins form (001) layers 2.5 to 5.0 Å apart, two up and two down. The pairs that O bridges at over 140° are Np–O–Np at 4.29 Å (180°), all opposed.", "This is the lowest state found from 19 collinear starts. The list's distances and energies, per Np, are from rougher runs with fewer k-points, on one structure close to the final one. With the two compared states relaxed and with the full k-points, this state lies 15.8 meV per Np below parallel spins. The list leaves out further states, from +87 up. In the list, the state at +64 is a metal."]}}